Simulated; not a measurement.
{"formula": "Sr3Ta4O12", "space_group": "Im-3", "property": "phonon-limited electrical resistivity", "method": {"name": "Harmonic phonons and their coupling to the electrons by linear response in r²SCAN, without spin–orbit coupling, and then the Boltzmann equation, whose result our own script scales to the converged plasma energy", "program": "dft", "known_error": "In our tests it gave 0.35 to 1.6 times the measured resistivities of 37 compounds, and typically 0.85 times."}, "notes": ["The mesh of phonons stands for a supercell 14 Å wide. The electrons' smearing of 0.4 eV, with which the phonons were calculated, can hide a weak charge-density wave. For the sums over the Fermi surface, the phonons and their coupling were interpolated onto a much denser mesh.", "The wire is a square one along an edge of the cubic cell, whose walls scatter every electron diffusely. Wires in other directions may differ: in our two tests on cubic metals, they gave up to 7% more in NiAl, and about twice as much in ReO₃.", "Spin–orbit coupling is left out, which may matter with Ta.", "In our tests on 20 superconductors, λ in r²SCAN was typically 1.5 times the value inferred from experiment."], "caution": "Some of these results are doubtful; see the notes after them.", "structure": {"cell": {"a": 7.988}, "sites": [["Sr", "6b", 0, 0.5, 0.5], ["Ta", "8c", 0.25, 0.25, 0.25], ["O", "24g", 0, 0.2496, 0.2619]], "relaxed_in": "r²SCAN", "starting_structure": "a calculated one from the Alexandria database"}, "values": {"resistivity_300K_microohm_cm": 14, "resistivity_rise_300K_percent_per_K": 0.49, "resistivity_77K_microohm_cm": 0.99, "resistivity_of_8nm_wire_along_best_of_three_axes_300K_microohm_cm": 30, "current_weighted_mean_free_path_300K_nm": 16, "drude_lifetime_300K_fs": 24, "electronic_thermal_conductivity_by_wiedemann_franz_300K_W_per_m_K": 52, "plasma_energy_eV": 3.8, "root_mean_square_fermi_speed_1e6_m_per_s": 0.63, "states_of_both_spins_at_fermi_level_per_eV_per_atom": 0.18, "electron_phonon_coupling_lambda": 0.2, "transport_electron_phonon_coupling": 0.23, "phonon_energy_below_which_half_of_the_transport_coupling_lies_meV": 43, "phonon_energy_below_which_half_of_the_resistivity_at_77K_lies_meV": 17}, "ground_state": {"method": "r²SCAN", "program": "dft", "energy_above_hull_meV_per_atom": 26, "magnetic_order": "none"}, "notes_on_the_results": {"notes": ["In μΩ cm, the resistivity is 1207 times the transport coupling, λ_tr, over the square of the plasma energy in eV, times 0.75 for how fully 300 K excites the phonons, and times 0.96 for the rest: the current favours the states that scatter least, and the bands change within kT of the Fermi level. The rise with temperature and the value at 77 K are by Ziman's formula, which at 77 K lay 10 to 80% above the full Boltzmann equation in our tests.", "The mean free path isn't scaled to the converged plasma energy, and its convergence with the mesh for the Fermi surface wasn't checked. With an eighth of the points on the mesh for the Fermi surface, the resistivity comes out 2% lower, and the wire's differs by 1%. The full mesh's density of states is within 3% of the converged one. The phonons' own mesh wasn't refined."]}, "run_times": {"this_property": ["r²SCAN single point (19 atoms, 32 k-points): 7 s on 4 vCPUs (Intel Xeon 6975P-C).", "r²SCAN relaxation (19 atoms, 6×6×6 k-mesh, 2 steps): 11 s on 4 vCPUs (Intel Xeon).", "r²SCAN relaxation (19 atoms, 7×7×7 k-mesh, 3 steps): 6 s on 16 vCPUs (AMD EPYC).", "r²SCAN DFPT electron–phonon coupling with its ground state, Boltzmann resistivity and Eliashberg equations (19 atoms, 4×4×4 k-mesh, 2×2×2 q-mesh, 12×12×12 fine k- and q-mesh): 11 min on 60 vCPUs (AMD EPYC).", "Together these used 11 vCPU-hours."]}}